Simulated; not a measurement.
{"formula": "K4PdO4", "space_group": "I4/m", "property": "Bader charges", "method": {"name": "r²SCAN, with Bader's analysis of the density", "program": "our DFT code", "known_error": "In our tests on over 100 crystals, our DFT code's and VASP's mean charges of an element differed by 0.01 e in the median, and by about 0.3 e at most, in perchlorates, where our DFT code's match a calculation with all the electrons."}, "notes": ["A Bader charge is not an oxidation state: in a salt it's usually smaller, and in an alloy it also counts how the atoms share the space.", "Our own script averages the atoms' charges, and gives any maximum of the density on a bond between two like atoms of a non-metal or metalloid to those atoms.", "Electrons between the atoms, as in an electride, count as an atom's unless the density has a maximum there.", "The remaining notes are on the crystal's structure and ground state.", "Without a U, r²SCAN can turn an insulating oxide or halide with moments into a metal.", "r²SCAN can give a metal moments that are too large, or that the real one lacks, and can choose the wrong order."], "caution": "The crystal's structure or ground state is in some doubt; see the notes after the results.", "values": {"mean_charges_e": {"K": 0.82, "Pd": 1.06, "O": -1.08}, "mean_basin_volumes_Å3": {"K": 19.5, "Pd": 19.9, "O": 16.1}}, "structure": {"cell": {"a": 7.82, "c": 5.316}, "sites": [["K", "8h", 0.2043, 0.4081, 0], ["Pd", "2a", 0, 0, 0], ["O", "8h", 0.0763, 0.763, 0]], "relaxed_in": "r²SCAN", "starting_structure": "a calculated one, made by putting other elements into a structure from the Materials Project or the Crystallography Open Database and relaxing it with the learned potential PET-OMat"}, "ground_state": {"method": "r²SCAN", "program": "our DFT code", "energy_above_hull_meV_per_atom": 42, "magnetic_order": "ferromagnetic"}, "notes_on_the_results": {"notes": ["The remaining notes are on the crystal's structure and ground state.", "The Pd ions lie on a symmetry axis and, by a rough count from the net moment, may have their d level partly filled. Uniform strains that split it led to no clearly lower state, but no run started from a Jahn–Teller distortion that alternates from ion to ion. So r²SCAN could have missed a gap that needs such a distortion, or an order of the orbitals or charges."]}, "run_times": {"this_property": ["Our DFT code, r²SCAN single point with Bader charges (9 atoms, 768 k-points, spin-polarised): 39 s on 16 vCPUs (Intel Xeon)."]}}